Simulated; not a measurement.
{"formula": "La3Cu3In", "space_group": "Cmcm", "property": "Bader charges", "method": {"name": "r²SCAN, with Bader's analysis of the density", "program": "our DFT code", "known_error": "In our tests on over 100 crystals, our DFT code's and VASP's mean charges of an element differed by 0.01 e in the median, and by about 0.3 e at most, in perchlorates, where our DFT code's match a calculation with all the electrons."}, "notes": ["Sites are numbered by element in the order of the structure's list, and are given only where an element's atoms differ by 0.05 e or more.", "A Bader charge is not an oxidation state: in a salt it's usually smaller, and in an alloy it also counts how the atoms share the space.", "Our own script averages the atoms' charges, and gives any maximum of the density on a bond between two like atoms of a non-metal or metalloid to those atoms.", "Electrons between the atoms, as in an electride, count as an atom's unless the density has a maximum there."], "values": {"mean_charges_e": {"La": 1.19, "Cu": -0.89, "In": -0.89}, "charges_of_unlike_sites_e": {"Cu1": -1.07, "Cu2": -0.8}, "mean_basin_volumes_Å3": {"La": 25.4, "Cu": 21.3, "In": 29.1}}, "structure": {"cell": {"a": 4.455, "b": 10.65, "c": 14.252}, "sites": [["La", "4c", 0, 0.0178, 0.25], ["La", "8f", 0, 0.2979, 0.1022], ["Cu", "4c", 0, 0.7148, 0.25], ["Cu", "8f", 0, 0.4131, 0.5997], ["In", "4a", 0, 0, 0]], "relaxed_in": "r²SCAN", "starting_structure": "a calculated one from the Alexandria database"}, "ground_state": {"method": "r²SCAN", "program": "our DFT code", "energy_above_hull_meV_per_atom": 34, "magnetic_order": "none"}, "run_times": {"this_property": ["Our DFT code, r²SCAN single point with Bader charges (14 atoms, 288 k-points): 25 s on 16 vCPUs (AMD EPYC)."]}}